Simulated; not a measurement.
{"material": "amorphous SiO₂/largely crystalline HfO₂ with an oxide layer of 75% P and 25% Nb", "family": "dipole layers between amorphous silica and largely crystalline hafnia", "design": {"dopant": "Nb", "codopant": "P", "share": 75}, "added_cations_1e14_per_cm2": {"Nb": 1.81, "P": 5.44}, "method": "Learned potentials made this structure. NEP89 quenched the two films, and PET-MAD relaxed them, and then, with every mass set to 25 u, melted the middle of the stack at 5000 K, held it at 3200 K for 4.5 ps, cooled it to 1400 K in 9 ps and then to 100 K, and relaxed it. r²SCAN at 500 eV (PAW, Γ point, dipole correction) then relaxed it for up to 12 steps, towards 0.12 eV/Å. Atoms tagged 0 stayed where the potentials put them, and those tagged 2 moved as one body. The undoped stacks' and crystalline oxides' values were calculated beforehand in the DFT code, with the same PAW files. A threshold shift is the vacuum step of a blank, which is the same stack with a layer of HfO₂, less this stack's. Each film's order is measured by the strongest Bragg peak of its outermost 12 cations, which is 1 in a perfect crystal. With only that many atoms, even a glass has a sizeable peak by chance. They are mostly atoms that are held during the melt, so either film can be less ordered nearer the layer. A cell counts only if a chain of bonds to oxygen joins the silica to the hafnia. By our own rule, a bond is within 1.25 times the sum of two covalent radii, or 3.1 Å for Ag, Cd, Hg, Tl, Pb, Bi and Po. This test wasn't applied to the blank's cells, or to those of the check against measurements. In trials with P alone, no chain of bonds joined the silica to the hafnia in 3 of 16 cells. The shift of such a cell is that of two separate faces with the oxide between them, and not of a bonded gate stack.", "check_against_measurements": "This method missed its check: for six elements, differences between mean shifts were 0.32 V off, where 0.25 was allowed and predicting no change gives 0.44. That supports a large change's direction, and not its size. The other quantities are unchecked. No measured shift was compared for Nb. No measured shift was compared for P.", "limits": "There is no silicon channel, gate metal or fixed charge, and the layer was put at the interface by hand. The potentials have no explicit long-range electrostatics. PET-MAD's energies favour large dipoles more than r²SCAN's do, so it probably exaggerates differences between layers. The slab's free faces can set its gap. The melt's height is fixed by an assumed volume for each oxide, which the added thickness mostly repeats.", "zero_of_the_shifts": "The blank only adds HfO₂ to HfO₂, which should shift nothing, yet its vacuum step lies 0.26 ± 0.05 V from that of the stack with no layer, for an unknown cause. So the zero of these shifts is unsure by about that much, and those from the blank were mostly more negative than the measured ones.", "threshold_shift_of_all_cells_V": {"mean": -0.595, "standard_error": 0.086, "cells": 114, "mean_from_the_stack_with_no_layer": -0.318}, "r2SCAN": {"vacuum_step_hafnia_less_silica_eV": 0.64, "slab_gap_eV": 3.393, "highest_filled_state_shares": {"O": 0.94, "Si": 0.0, "Hf": 0.06, "P": 0.0, "Nb": 0.0}, "lowest_empty_state_shares": {"O": 0.32, "Si": 0.0, "Hf": 0.03, "P": 0.01, "Nb": 0.63}, "threshold_shift_V": -1.094, "largest_force_left_eV_per_angstrom": 0.102, "dopants": {"Nb": {"effective_coordination_number": 4.26, "oxygen_bond_angstrom": 1.889, "share_of_its_oxygens_on_Si": 0.11, "share_of_its_oxygens_on_Hf": 0.44}, "P": {"effective_coordination_number": 3.92, "oxygen_bond_angstrom": 1.531, "share_of_its_oxygens_on_Si": 0.25, "share_of_its_oxygens_on_Hf": 0.5}}, "strongest_Bragg_peak_of_the_outermost": {"Hf": 0.93, "Si": 0.62}, "fewest_bonds_to_cut_to_part_the_films": 6, "Si_O_Si_bridges": 44, "oxygens_on_one_Si": 8, "O_O_bonds": 0}, "structure_from_the_learned_potentials": {"cell_angstrom": [10.5, 10.5, 31.0], "elements": "O O Si Si Si O O O Si O O Si O O Si O Si O Si Si O O O O O Si O Si O O O O Si O Si Si O O Si O O O O Si O O O O O O Si O O Si O O O O O O Si O Si O Si Si O O O Si Si O O O O O O O Hf O O Hf O Hf O Hf Hf O Hf O Hf Hf O O Hf O O O Hf O O O O O O Hf O O Hf O O Hf O O Hf O Hf O Hf O Hf Hf Hf O Hf O Hf O O O Hf O O O O O O O O O Hf O O Hf O O O O O O P O Nb O O P O O P O P O O O O O O Nb P O P O", "tags": "1110001110011001101110100001111000000010001001111010111100111110101110002211112111212211122112112221222112211121111121111221221112121211221111121111111111111111111111111111", "positions_angstrom": [[4.853, 8.198, 9.758], [9.514, 10.426, 14.693], [9.208, 3.684, 12.669], [5.177, 0.056, 7.184], [10.236, 8.836, 7.57], [8.065, 0.122, 8.884], [5.433, 3.309, 10.669], [0.152, 0.754, 10.242], [5.289, 0.334, 12.783], [1.141, 4.42, 7.964], [4.697, 5.555, 6.004], [0.236, 6.057, 11.294], [0.06, 2.273, 15.212], [2.021, 5.082, 5.599], [1.091, 3.98, 6.398], [1.217, 0.887, 13.357], [2.816, 6.942, 12.786], [6.965, 6.523, 7.147], [9.327, 10.282, 9.912], [4.847, 4.596, 9.813], [0.973, 6.086, 9.829], [5.476, 10.496, 8.747], [8.014, 7.084, 9.447], [4.266, 1.364, 6.785], [8.49, 2.088, 7.155], [3.159, 6.142, 6.13], [2.283, 10.496, 5.814], [4.576, 9.789, 9.935], [10.27, 4.529, 11.746], [2.266, 1.827, 11.065], [5.309, 5.818, 10.738], [9.384, 10.019, 6.774], [2.674, 8.983, 6.328], [4.204, 9.258, 6.905], [2.622, 1.268, 6.798], [8.585, 3.684, 6.811], [8.774, 4.814, 7.991], [2.877, 6.382, 7.717], [1.812, 0.736, 9.922], [6.706, 0.15, 6.578], [2.934, 7.616, 5.446], [1.292, 8.655, 7.159], [3.797, 0.906, 13.045], [8.154, 0.487, 7.305], [1.854, 2.555, 6.219], [8.614, 9.401, 11.069], [3.227, 4.645, 9.622], [5.593, 9.836, 13.991], [7.669, 3.811, 12.15], [9.471, 7.399, 7.378], [6.196, 3.125, 12.103], [7.084, 4.106, 6.22], [6.758, 7.739, 11.626], [10.249, 1.159, 14.012], [5.301, 10.19, 11.312], [4.048, 7.719, 12.119], [10.009, 3.853, 5.964], [5.543, 4.683, 8.367], [2.143, 6.715, 16.482], [9.412, 6.941, 11.525], [8.2, 7.804, 10.902], [5.138, 3.765, 13.223], [2.455, 1.654, 12.668], [2.164, 1.002, 8.357], [5.28, 7.375, 11.092], [2.068, 5.464, 8.78], [1.334, 6.827, 12.204], [2.942, 10.029, 10.124], [6.317, 1.605, 12.615], [8.352, 6.4, 8.01], [6.032, 5.204, 6.894], [10.206, 9.215, 9.151], [9.36, 3.359, 23.91], [1.854, 10.22, 23.291], [2.13, 1.771, 21.734], [4.745, 6.899, 20.129], [9.339, 8.743, 17.861], [2.354, 5.185, 21.679], [3.297, 8.62, 23.74], [9.983, 6.728, 19.921], [10.117, 1.78, 21.859], [8.932, 8.574, 20.037], [9.938, 8.704, 25.554], [5.845, 3.633, 22.638], [1.885, 1.625, 25.216], [3.066, 1.583, 23.553], [5.284, 9.398, 15.9], [7.772, 2.088, 18.337], [3.624, 5.19, 20.039], [4.114, 3.402, 23.706], [8.671, 1.441, 23.705], [0.78, 0.058, 21.498], [0.134, 8.653, 21.339], [6.795, 4.776, 24.45], [6.02, 0.113, 22.672], [7.527, 1.167, 21.576], [9.751, 7.054, 23.669], [7.197, 7.766, 25.481], [5.922, 6.64, 24.529], [2.935, 8.215, 21.806], [9.865, 10.195, 23.414], [1.489, 3.576, 23.416], [1.966, 8.671, 25.37], [7.725, 8.947, 21.818], [5.782, 7.447, 15.844], [0.611, 6.946, 25.13], [1.708, 6.835, 23.431], [9.701, 3.452, 19.967], [6.157, 7.429, 21.545], [3.591, 4.949, 18.101], [1.877, 5.051, 25.439], [3.626, 1.912, 20.243], [7.257, 4.602, 18.98], [7.314, 9.677, 16.26], [8.683, 1.616, 20.09], [4.68, 1.537, 22.006], [8.704, 5.263, 23.671], [7.536, 6.99, 20.159], [0.843, 3.466, 21.383], [3.421, 1.586, 18.234], [1.007, 6.847, 21.384], [3.008, 5.196, 23.73], [0.497, 3.408, 25.11], [5.338, 9.401, 20.786], [8.367, 8.563, 24.076], [9.88, 1.443, 25.398], [3.39, 8.517, 19.896], [10.2, 5.18, 21.909], [7.624, 4.488, 21.886], [7.364, 10.356, 24.074], [2.538, 4.749, 16.552], [9.901, 5.234, 25.451], [0.702, 8.562, 15.623], [5.381, 8.411, 23.292], [7.419, 6.851, 23.086], [5.033, 5.713, 22.634], [3.926, 6.787, 24.791], [4.292, 0.044, 23.978], [2.468, 10.322, 20.189], [9.863, 0.048, 19.923], [8.67, 5.226, 20.327], [6.722, 2.158, 23.655], [2.167, 6.962, 19.684], [0.672, 10.293, 25.004], [2.653, 3.174, 13.336], [4.78, 3.667, 20.672], [9.467, 4.312, 14.192], [2.623, 7.574, 14.238], [7.338, 9.859, 19.248], [5.304, 2.972, 17.203], [3.738, 4.265, 13.55], [4.959, 9.309, 18.383], [7.091, 3.609, 17.5], [9.49, 2.088, 12.871], [3.033, 2.764, 16.154], [4.088, 1.997, 16.946], [6.731, 6.039, 13.945], [4.693, 0.841, 16.182], [6.874, 6.452, 15.347], [8.278, 7.254, 15.572], [5.852, 10.076, 19.398], [3.726, 4.89, 14.916], [5.487, 1.026, 19.53], [2.204, 3.437, 19.883], [0.521, 4.487, 16.183], [3.32, 5.376, 12.59], [8.76, 3.468, 16.415], [8.994, 8.961, 16.098], [2.102, 8.011, 15.672], [3.208, 8.955, 16.146], [9.95, 3.657, 15.525], [6.87, 5.269, 16.36]]}, "structure_after_r2SCAN": {"cell_angstrom": [10.5, 10.5, 31.0], "elements": "O O Si Si Si O O O Si O O Si O O Si O Si O Si Si O O O O O Si O Si O O O O Si O Si Si O O Si O O O O Si O O O O O O Si O O Si O O O O O O Si O Si O Si Si O O O Si Si O O O O O O O Hf O O Hf O Hf O Hf Hf O Hf O Hf Hf O O Hf O O O Hf O O O O O O Hf O O Hf O O Hf O O Hf O Hf O Hf O Hf Hf Hf O Hf O Hf O O O Hf O O O O O O O O O Hf O O Hf O O O O O O P O Nb O O P O O P O P O O O O O O Nb P O P O", "tags": "1110001110011001101110100001111000000010001001111010111100111110101110002211112111212211122112112221222112211121111121111221221112121211221111121111111111111111111111111111", "positions_angstrom": [[4.85, 8.256, 9.768], [9.63, 10.628, 14.722], [9.284, 3.833, 12.692], [5.177, 0.056, 7.184], [10.236, 8.836, 7.57], [8.065, 0.122, 8.884], [5.476, 3.377, 10.682], [0.17, 0.775, 10.23], [5.383, 0.446, 12.783], [1.141, 4.42, 7.964], [4.697, 5.555, 6.004], [0.291, 6.155, 11.282], [0.23, 2.478, 15.19], [2.021, 5.082, 5.599], [1.091, 3.98, 6.398], [1.312, 1.021, 13.354], [2.851, 7.063, 12.789], [6.965, 6.523, 7.147], [9.345, 10.301, 9.908], [4.854, 4.634, 9.818], [1.001, 6.145, 9.803], [5.476, 10.496, 8.747], [8.033, 7.088, 9.448], [4.266, 1.364, 6.785], [8.49, 2.088, 7.155], [3.159, 6.142, 6.13], [2.283, 10.496, 5.814], [4.6, 9.846, 9.976], [10.342, 4.628, 11.724], [2.288, 1.922, 11.047], [5.306, 5.879, 10.709], [9.384, 10.019, 6.774], [2.674, 8.983, 6.328], [4.204, 9.258, 6.905], [2.622, 1.268, 6.798], [8.585, 3.684, 6.811], [8.774, 4.814, 7.991], [2.877, 6.382, 7.717], [1.836, 0.794, 9.942], [6.706, 0.15, 6.578], [2.934, 7.616, 5.446], [1.292, 8.655, 7.159], [3.886, 1.023, 12.996], [8.154, 0.487, 7.305], [1.854, 2.555, 6.219], [8.634, 9.437, 11.068], [3.232, 4.652, 9.62], [5.712, 9.996, 14.012], [7.74, 3.936, 12.164], [9.471, 7.399, 7.378], [6.266, 3.246, 12.113], [7.084, 4.106, 6.22], [6.78, 7.782, 11.602], [10.369, 1.343, 14.033], [5.376, 10.268, 11.317], [4.106, 7.808, 12.132], [10.009, 3.853, 5.964], [5.543, 4.683, 8.367], [2.323, 6.923, 16.507], [9.452, 7.009, 11.514], [8.222, 7.838, 10.896], [5.218, 3.935, 13.208], [2.542, 1.776, 12.653], [2.164, 1.002, 8.357], [5.3, 7.43, 11.086], [2.068, 5.464, 8.78], [1.382, 6.968, 12.161], [2.973, 10.104, 10.174], [6.398, 1.725, 12.606], [8.352, 6.4, 8.01], [6.032, 5.204, 6.894], [10.206, 9.215, 9.151], [9.624, 3.721, 23.939], [2.119, 10.582, 23.32], [2.381, 2.137, 21.764], [4.988, 7.231, 20.154], [9.559, 9.043, 17.892], [2.612, 5.536, 21.693], [3.561, 8.982, 23.769], [10.234, 7.083, 19.955], [10.373, 2.139, 21.897], [9.175, 8.918, 20.1], [10.203, 9.065, 25.584], [6.11, 3.996, 22.672], [2.149, 1.987, 25.245], [3.33, 1.945, 23.582], [5.466, 9.606, 15.951], [8.008, 2.395, 18.399], [3.874, 5.528, 20.05], [4.378, 3.764, 23.735], [8.936, 1.802, 23.735], [1.033, 0.408, 21.538], [0.394, 9.001, 21.392], [7.06, 5.138, 24.48], [6.281, 0.469, 22.708], [7.774, 1.515, 21.591], [10.015, 7.415, 23.698], [7.462, 8.128, 25.51], [6.186, 7.002, 24.559], [3.206, 8.564, 21.836], [10.13, 10.557, 23.444], [1.754, 3.937, 23.446], [2.23, 9.033, 25.399], [7.978, 9.303, 21.844], [5.967, 7.652, 15.83], [0.876, 7.308, 25.159], [1.973, 7.197, 23.46], [9.971, 3.807, 19.997], [6.395, 7.762, 21.581], [3.838, 5.22, 18.103], [2.142, 5.412, 25.468], [3.868, 2.237, 20.269], [7.523, 4.943, 18.97], [7.471, 9.882, 16.312], [8.956, 1.974, 20.144], [4.925, 1.877, 22.021], [8.969, 5.625, 23.7], [7.782, 7.328, 20.205], [1.101, 3.825, 21.414], [3.62, 1.869, 18.258], [1.256, 7.194, 21.418], [3.273, 5.558, 23.76], [0.761, 3.77, 25.14], [5.587, 9.73, 20.8], [8.632, 8.925, 24.105], [10.145, 1.805, 25.427], [3.634, 8.852, 19.929], [10.448, 5.54, 21.941], [7.878, 4.841, 21.897], [7.629, 10.718, 24.103], [2.732, 4.963, 16.605], [10.166, 5.596, 25.48], [0.864, 8.778, 15.654], [5.646, 8.773, 23.322], [7.68, 7.212, 23.117], [5.299, 6.08, 22.665], [4.191, 7.148, 24.82], [4.557, 0.406, 24.007], [2.722, 10.67, 20.238], [10.103, 0.39, 19.974], [8.923, 5.572, 20.346], [6.979, 2.511, 23.668], [2.416, 7.306, 19.703], [0.937, 10.655, 25.033], [2.758, 3.285, 13.336], [5.033, 4.019, 20.692], [9.614, 4.493, 14.181], [2.658, 7.711, 14.224], [7.572, 10.166, 19.258], [5.53, 3.194, 17.213], [3.806, 4.411, 13.545], [5.2, 9.611, 18.389], [7.306, 3.883, 17.544], [9.581, 2.246, 12.892], [3.261, 3.003, 16.158], [4.308, 2.236, 16.969], [6.988, 6.26, 13.949], [4.87, 1.057, 16.202], [7.085, 6.677, 15.356], [8.471, 7.468, 15.641], [6.091, 10.388, 19.41], [3.81, 5.093, 14.88], [5.713, 1.335, 19.529], [2.452, 3.776, 19.896], [0.72, 4.696, 16.136], [3.325, 5.486, 12.569], [8.956, 3.681, 16.429], [9.168, 9.192, 16.149], [2.25, 8.203, 15.68], [3.386, 9.136, 16.091], [10.128, 3.862, 15.521], [7.055, 5.488, 16.355]]}, "notes_on_the_results": {"note": "This is one small cell. Its step scatters from cell to cell by 0.6 to 1.2 V, depending on the layer, so only the mean of many is a prediction. A state's shares are as the DFT code divides it among the atoms, and another division would give other shares. In 30 of the 114 cells in the mean, cutting 3 bonds or fewer would part the two films. The other 84 have a mean shift of −0.62 ± 0.10 V."}, "run_times": ["melt and quench of 2 cells with the learned potential PET-MAD, 64 runs (172 atoms): 2,128 to 6,033 s each on 4 vCPUs (AMD EPYC, Intel Xeon).", "r²SCAN relaxation, 127 runs (172 atoms): 105 to 955 s each on 16 vCPUs (AMD EPYC, Intel Xeon).", "HSE06 single point, 3 runs (172 atoms): 422 to 523 s each on 16 vCPUs (AMD EPYC, Intel Xeon)."]}